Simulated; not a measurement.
{"formula": "MgInSb", "space_group": "Pnma", "property": "spin–orbit splittings at the band edges", "method": {"name": "r²SCAN with spin–orbit coupling", "program": "dft", "known_error": "In our tests on 11 semiconductors with no atom heavier than tellurium, r²SCAN's split-off energies were typically 5% under the measured ones (in Carrier and Wei, arXiv:cond-mat/0403409), while its gaps are usually too narrow, and its spin splittings have had only one test against measurement (Sakano et al., arXiv:1205.3005)."}, "notes": ["The bands, and so the gap, were made self-consistent with spin–orbit coupling, with no atom moved.", "The crystal has an inversion, which with time reversal keeps every level twofold, so no band's spins are split.", "Coordinates of k are in the reciprocal axes of the conventional cell."], "caution": "The crystal's structure or ground state is in some doubt; see the notes after the results.", "structure": {"cell": {"a": 9.258, "b": 4.748, "c": 7.586}, "sites": [["Mg", "4c", 0.1295, 0.25, 0.0726], ["In", "4c", 0.0554, 0.25, 0.6145], ["Sb", "4c", 0.3204, 0.25, 0.3654]], "relaxed_in": "r²SCAN+rVV10", "starting_structure": "a calculated one from the Alexandria database"}, "values": {"r²SCAN_gap_without_the_coupling_eV": 0.31, "r²SCAN_gap_with_the_coupling_eV": 0.27, "valence_top_at": "near k = (0, 0.2, 0.01)", "conduction_bottom_at": "near k = (0, 0.5, 0.37)", "valence_spin_splitting_meV": 0, "valence_spin_splitting_coefficient_α_eV_Å": 0, "conduction_spin_splitting_meV": 0, "conduction_spin_splitting_coefficient_α_eV_Å": 0}, "ground_state": {"method": "r²SCAN+rVV10", "program": "dft", "energy_above_hull_meV_per_atom": 65, "magnetic_order": "none"}, "notes_on_the_results": {"notes": ["Without the coupling, neither edge is a threefold level that lies clear of the other bands, so no split-off energy is given.", "The remaining notes are on the crystal's structure and ground state.", "In r²SCAN+rVV10, a gap as narrow as this crystal's is often half the real one, or less."]}, "run_times": {"this_property": ["r²SCAN single point, 2 runs (12 atoms): 9 s (45 k-points) and 15 s (120 k-points) on 4 vCPUs (AMD EPYC).", "r²SCAN single point with band energies, 3 runs (12 atoms, 72 k-points): from 11 s (bands at 65 k-points) to 13 s (bands at 89 k-points) on 16 vCPUs (AMD EPYC), summing to 35 s.", "r²SCAN single point with band energies, 2 runs (12 atoms, 72 k-points): 14 s (bands at 10 k-points) and 18 s (bands at 32 k-points) on 4 vCPUs (AMD EPYC).", "r²SCAN+SOC single point with band energies (12 atoms, 54 k-points, with a search for the band edges over many further k-points): 18 s on 16 vCPUs (AMD EPYC).", "Together these used 18 vCPU-minutes."]}}